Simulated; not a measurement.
{"formula": "SnS2", "space_group": "P-3m1", "property": "the elastic constants, and the bulk, shear and Young's moduli", "method": {"name": "small strains, starting from the crystal as relaxed in PBEsol", "program": "our DFT code", "run_in": "PBEsol", "as_run": ["Our DFT code strained the relaxed crystal, in PBEsol."], "by_quantity": ["bulk modulus: PBEsol, Hill's mean"], "in_general": "The cell is strained slightly along each independent direction, its atoms are relaxed, and the elastic constants are read from the stresses, in the ground state's own method and magnetic order. The moduli are Hill's means for a dense polycrystal at 0 K. They say how a perfect crystal gives at first, and nothing of when it yields or breaks. Our DFT code, VASP or ABINIT gives the forces and stresses, and our own scripts fit the constants to them. Outside our DFT code they also relax the atoms, and they correct VASP's stress for its cutoff."}, "notes": ["Our DFT code strained the relaxed crystal, in PBEsol."], "caution": "Some of these results are doubtful; see the notes after them.", "structure": {"cell": {"a": 3.651, "c": 6.071}, "sites": [["Sn", "1a", 0, 0, 0], ["S", "2d", "1/3", "2/3", 0.2428]], "relaxed_in": "PBEsol", "starting_structure": "a measured one from the Crystallography Open Database"}, "values": {"bulk_modulus_in_GPa": 24, "shear_modulus_in_GPa": 17, "Young's_modulus_in_GPa": 42}, "notes_on_the_results": {"notes": ["Elastic constants in GPa (atoms relaxed under strains of about 1%, x along a and y in the plane of a and b): C₁₁ = 122, C₁₂ = 30.6, C₁₃ = 5.9, C₃₃ = 11.2, C₄₄ = 5.6, C₁₄ = −0.4.", "A polycrystal, by Hill's mean: bulk modulus 24.2 GPa, shear modulus 17.3 GPa, Young's modulus 42.0 GPa, Poisson's ratio 0.21. The crystal is so anisotropic that the mean is only a rough guide, since Reuss's and Voigt's bounds put the bulk modulus between 10.8 and 37.7 GPa and the shear modulus between 9.2 and 25.5 GPa."]}, "run_times": {"this_calculation": ["Our DFT code, PBEsol relaxation in a fixed cell for the elastic constants, 5 runs (3 atoms, 288 k-points): from 1 s (1 step) to 8 s (5 steps) on 4 vCPUs (AMD EPYC), summing to 28 s."]}}